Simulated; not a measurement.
{"series": "Sharp joins with Co(0001)", "what_changes": "the other conductor, and with it the match of the lattices", "about": "These values are gathered from the members' own records, and the series may have further members that aren't given here. A pair of members is compared in the methods that have both. The methods disagree on it if two put it in opposite orders, each by more than any stated margin, and it's otherwise too close to tell if one is within that margin. Signs are counted likewise. A percentage is null where the mean size is within the margin. Agreement between methods doesn't show that they're right.", "quantities": [{"quantity": "the specific resistance at 300 K, in fΩ m²"}, {"quantity": "the work of adhesion (the least, where several interfaces were parted), in J/m²", "methods_and_checks": ["Plane-wave DFT, at 0 K, with the other methods as single points. Works of adhesion missed our lab check, on 12 similar pairs, nearly all with Cu. Clean cells at 0 K differed from the measurements, most of which were made hot, by 99% of their size on average (10 too high)."], "members": [{"member": "Cu(111)"}, {"member": "Al(111)"}, {"member": "Al-terminated CuAl2(110)"}, {"member": "Al3Nb(112)"}, {"member": "Al3Sc(111)"}, {"member": "Al3Ti(112)"}, {"member": "Al3Zr(114)"}, {"member": "B2 RuSi(110)"}, {"member": "C54 TiSi2(001)"}, {"member": "CoAl(110)"}, {"member": "CoSi(001)"}, {"member": "Ir(111)"}, {"member": "Ir2Si-terminated IrSi(101)"}, {"member": "IrAl(110)"}, {"member": "Mo(110)"}, {"member": "Mo-terminated Mo3Al(001)"}, {"member": "Mo-terminated Mo3Si(001)"}, {"member": "MoSi2(110)"}, {"member": "N-terminated TiN(111)"}, {"member": "N-terminated rock-salt TaN(111)"}, {"member": "NbSi2(0001)"}, {"member": "Ni2Al3(11-20)"}, {"member": "NiAl(110)"}, {"member": "NiSi(010)"}, {"member": "Pd3Si-terminated Pd2Si(0001)"}, {"member": "PtSi(010)"}, {"member": "Rh(111)"}, {"member": "Rh2Si-terminated RhSi(101)"}, {"member": "RhAl(110)"}, {"member": "Ru(0001)"}, {"member": "Ru2Al3(110)"}, {"member": "RuAl(110)"}, {"member": "Si-terminated CoSi2(111)"}, {"member": "Si-terminated NiSi2(111)"}, {"member": "Ta(110)"}, {"member": "Ta-terminated rock-salt TaN(111)"}, {"member": "TaSi2(0001)"}, {"member": "Ti(0001)"}, {"member": "Ti-terminated C49 TiSi2(010)"}, {"member": "Ti-terminated TiN(111)"}, {"member": "TiAl(101)"}, {"member": "TiN(001)"}, {"member": "TiSi(010)"}, {"member": "VSi2(0001)"}, {"member": "W(110)"}, {"member": "WSi2(110)"}, {"member": "ZrSi2(001)"}]}]}